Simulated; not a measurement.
{"formula": "MgFe5", "space_group": "F-43m", "property": "orbital make-up of the electronic states", "method": {"name": "r²SCAN, with Löwdin's projections of the states", "program": "our DFT code", "known_error": "In our tests on 61 crystals, our DFT code and VASP agreed within 0.05 eV on a centre and 1 point on a share nine times in ten, but another choice of orbitals often changes a share by 10 to 60% of itself, and typically moves a centre by 0.1 eV, or by 0.3 for an early metal's d and 0.7 for a metal's p."}, "notes": ["Our DFT code projects the states on free atoms' orbitals, made orthogonal by Löwdin's method, and our own script averages over energy, so counts and shares are approximate.", "A shell's centre is the mean energy of the middle 80% of its filled states, over all its element's atoms, and its marks are the means around their 10% and 90% points. Its count includes its share of the bonds, so a formally empty shell has one too.", "Energies are from the Fermi level, and states are counted down to −12 eV. A shell may have gaps between its marks, so its centre is a mean and needn't be a level. Weight in a distant band can pull a mark far out, and the centre too.", "Densities of states are of both spins, and are converged to about 5%, except beside narrow peaks and in dips. Those at the Fermi level are averaged over about 0.1 eV, so beside a steep edge they take in its tail.", "The rest of the states lies in shells that aren't named, such as most elements' outer s, or in no orbital, as between the atoms. Most metals' empty p shells aren't projected on, so their neighbours' counts and shares take in part of that weight.", "The remaining notes are on the crystal's structure and ground state.", "r²SCAN puts the magnetic metals Cr, Fe and Co too low in energy beside many of their compounds, so one that has been made can seem unstable, most of all where that element is among its competing phases.", "r²SCAN can give a metal moments that are too large, or that the real one lacks, and can choose the wrong order."], "values": {"filled_shells": {"Fe 3d": {"electrons_per_atom": 6.8, "centre_eV": -2.38, "lower_mark_eV": -4.2, "upper_mark_eV": -0.7}}, "states_at_the_fermi_level_per_eV_per_atom": 1.35, "mean_states_per_eV_per_atom_in_ranges_from_the_fermi_level": {"−1.5 to 0 eV": 1.27, "−0.3 to 0 eV": 0.87, "0 to 0.3 eV": 0.84, "0 to 1.5 eV": 0.57}, "shares_at_the_fermi_level_percent": {"Fe 3d": 83, "the rest": 17}, "states_at_the_fermi_level_per_eV_per_atom_of_its_element": {"Fe 3d": 1.34}}, "structure": {"cell": {"a": 6.825}, "sites": [["Mg", "4a", 0, 0, 0], ["Fe", "4c", 0.25, 0.25, 0.25], ["Fe", "16e", 0.624, 0.624, 0.624]], "relaxed_in": "r²SCAN", "starting_structure": "a calculated one from the Alexandria database"}, "ground_state": {"method": "r²SCAN", "program": "our DFT code", "energy_above_hull_meV_per_atom": 194, "magnetic_order": "ferromagnetic"}, "notes_on_the_results": {"notes": ["Within 1.5 eV of the Fermi level the density of states, per eV and atom and averaged over about 0.1 eV, is highest (1.69) at the lower end of that range. Within 1.5 eV of the Fermi level it is lowest (0.26) at +0.45 eV."]}, "run_times": {"this_property": ["Our DFT code, r²SCAN single point with density of states (6 atoms, 9×9×9 k-mesh, 17×17×17 k-mesh for the density of states, spin-polarised): 71 s on 4 vCPUs (Intel Xeon)."]}}